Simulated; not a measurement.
{"layers_of": "SiCl", "formula": "SiCl", "series": "Only the coverage changes.", "face": "Cu(111)", "about": "Part of a network of reactions for the thermal atomic layer deposition of Cu on itself. The slab was cut from the crystal at rev-vdW-DF2's lattice (a = 3.608 Å), and is 6.2 Å thick, with its lowest 50% of atoms held. In rev-vdW-DF2's tests of this slab with Cl, CO and an adatom, a finer k-mesh than the energies' moved an energy of adsorption by up to 0.02 eV (1.4%), a wider cell (where the site was the same) by 0.03 eV (2.2%), and more held layers by 0.04 eV (3.0%), where the percentages are of those energies' mean size.", "method": "Plane-wave PAW DFT in our DFT code. rev-vdW-DF2 made the structures and vibrations, from starts that learned potentials proposed, and r²SCAN+rVV10, optB88-vdW and RPBE are single points on those structures. optB88-vdW is close kin to rev-vdW-DF2, so their agreement shows little. RPBE has no dispersion, so it binds large fragments too weakly, to the slab and to each other. A star marks what is adsorbed. Energies are electronic, with no zero-point energy unless they say so. PET-MAD ran with D3 dispersion. The slab is Cu64, with its lowest 32 atoms held, in a cell of 0.90 nm² by 22.5 Å, with a dipole correction. Its k-mesh is 2×2 shifted for structures and 4×4 shifted for energies, which are extrapolated from a Gaussian smearing of 0.2 eV. Each energy had a search for lower electronic states. rev-vdW-DF2's also tested for a magnet, and the other methods have spin only where it found one. Each layer is the lowest that was found with every copy whole and touching the slab, and with no atom of the slab over about 1.8 Å from its site. It has to repeat with the cell, so an order that doesn't fit is missed. Copies may not come within bonding distance, of about 1.25 single bonds, except by metal, Si or B atoms, or as bare P. Nothing here tests a layer against breaking up, or against a compound of the film.", "known_errors": ["Against 9 binding energies of H, O and small molecules on Ru, Rh and Ir, derived from measurements, the mean absolute error was 0.33 eV (29% of the mean size) in rev-vdW-DF2, 0.49 (43%) in r²SCAN+rVV10, 0.33 (29%) in optB88-vdW and 0.29 (25%) in RPBE. In rev-vdW-DF2, all of them were too strong. RPBE's error is mostly that of NH₃ and two alkanes, which it binds too weakly or not at all. In rev-vdW-DF2, 7 differences between them of over 0.2 eV (0.61 on average) were 25% off, and 100% had the right sign. So rev-vdW-DF2 missed our pass mark (0.2 eV and 25%, with differences under 50% off and 85% right in sign). Trends between faces are barely tested. No measured case had a halogen, a precursor or a large ligand, or was on Mo or a compound.", "Against the 7 densest layers seen in vacuum on Ru and Rh, the mean absolute error was 0.10 of a layer (17% of the mean size) in rev-vdW-DF2, 0.14 (23%) in r²SCAN+rVV10, 0.10 (17%) in optB88-vdW and 0.08 (14%) in RPBE. Ours end where one more molecule binds by under 30 kT, partly at assumed temperatures, and Cl's and Br's were 56% and 31% too dense in rev-vdW-DF2, though slow sticking may limit the measured ones. Against 2 measured falls of binding with coverage on Ru, the mean absolute error was 0.18 eV (41% of the mean size) in rev-vdW-DF2, 0.15 (34%) in r²SCAN+rVV10, 0.18 (40%) in optB88-vdW and 0.07 (16%) in RPBE. So rev-vdW-DF2 met our pass mark (20% in the layers, and 0.2 eV and 50% in the falls). No measured case was of a large ligand, or on Mo or a compound.", "For 42 random fragments and faces, a search twice as long from another seed differed by 0.010 eV a copy on average over 216 counts (4% of their mean change with coverage), and 0.24 at worst, where no atom of the slab had moved by over 0.8 Å. Where one had, it was 0.037 eV a copy on average over 69 counts (11% of their mean change with coverage), and 0.23 at worst.", "In 54 random cases with no spin in the narrower cells, VASP's r²SCAN+rVV10 gave the changes in a copy's mean energy with coverage within 0.011 eV of this program's on average (2.4% of their mean size), and 0.05 eV at worst."], "search": "At each count the learned potential PET-MAD began 64 to 96 relaxations, of ordered and random arrangements and of changes to the lowest. Another learned potential also ranked the lowest, with short anneals. DFT relaxed up to 4 of each count, and a lower one may exist.", "reaction": "SiH4(g) + HCl(g) → SiCl* + 2.5 H2(g)", "how_to_read": "A further copy's energy is the mean for those added since the row before. Structures have z from the clean slab's highest atom. Only the last listed copy vibrates, with everything else still, and it needn't be a typical one.", "clean_face_in_rev-vdW-DF2": {"sides_Å": [[10.2, 0.0], [-5.1, 8.84]], "repeats_of_its_smallest_cell": 16, "work_function_eV": 5.02, "highest_atoms_Å": "Cu -0.03 1.49 -2.06; Cu -1.30 3.70 -2.06; Cu -2.58 5.91 -2.06; Cu -3.85 8.12 -2.06; Cu 2.52 1.49 -2.06; Cu 1.25 3.70 -2.06; Cu -0.03 5.91 -2.06; Cu -1.30 8.12 -2.06; Cu 5.08 1.49 -2.06; Cu 3.80 3.70 -2.06; Cu 2.52 5.91 -2.06; Cu 1.25 8.12 -2.06; Cu 7.63 1.49 -2.06; Cu 6.35 3.70 -2.06; Cu 5.07 5.91 -2.06; Cu 3.80 8.12 -2.06; Cu 1.24 0.75 0.00; Cu -0.03 2.96 0.00; Cu -1.31 5.17 0.00; Cu -2.58 7.38 0.00; Cu 3.80 0.75 0.00; Cu 2.52 2.96 0.00; Cu 1.24 5.17 0.00; Cu -0.03 7.38 0.00; Cu 6.35 0.75 0.00; Cu 5.07 2.96 0.00; Cu 3.80 5.17 0.00; Cu 2.52 7.38 0.00; Cu 8.90 0.75 0.00; Cu 7.62 2.96 0.00; Cu 6.35 5.17 0.00; Cu 5.07 7.38 0.00"}, "layers": [{"copies": 1, "per_nm²": 1.1, "each_further_copy_eV": {"rev-vdW-DF2": -1.03, "r²SCAN+rVV10": -1.17, "optB88-vdW": -0.98, "RPBE": -0.54, "range": "0.63 eV, 68% of their mean size (0.19 eV without RPBE)", "signs": "agree"}, "in_rev-vdW-DF2": {"copies_by_their_bonds": {"Si to 3 Cu": 1}, "bonds_to_the_slab_Å": {"Si–Cu": "2.26"}, "mean_bader_charge_e": 0.23, "work_function_eV": 5.07, "largest_move_of_a_slab_atom_Å": 0.1, "the_last_copy's_wavenumbers_cm-1": "44 45 176 181 192 570", "structure_Å": "Si 3.79 2.23 1.65; Cl 3.79 2.22 3.71"}}, {"copies": 2, "per_nm²": 2.2, "each_further_copy_eV": {"rev-vdW-DF2": -1.26, "r²SCAN+rVV10": -1.38, "optB88-vdW": -1.21, "RPBE": -0.77, "range": "0.61 eV, 53% of their mean size (0.17 eV without RPBE)", "signs": "agree"}, "mean_of_all_copies_eV": {"rev-vdW-DF2": -1.14, "r²SCAN+rVV10": -1.28, "optB88-vdW": -1.09, "RPBE": -0.66}, "in_rev-vdW-DF2": {"copies_by_their_bonds": {"Si to 3 Cu": 2}, "bonds_to_the_slab_Å": {"Si–Cu": "2.31 to 2.42"}, "to_the_nearest_other_copy_Å": "2.39", "contacts_of_bonding_length_between_copies": {"Si–Si": 1}, "mean_bader_charge_e": 0.09, "work_function_eV": 5.31, "largest_move_of_a_slab_atom_Å": 0.18, "the_last_copy's_wavenumbers_cm-1": "39 67 159 175 259 532", "structure_Å": "Si 2.38 4.42 1.82; Cl 3.01 5.00 3.70; Si 1.19 2.35 1.82; Cl 1.03 1.49 3.70"}}, {"copies": 3, "per_nm²": 3.3, "each_further_copy_eV": {"rev-vdW-DF2": -1.66, "r²SCAN+rVV10": -1.9, "optB88-vdW": -1.55, "RPBE": -1.15, "range": "0.75 eV, 48% of their mean size (0.35 eV without RPBE)", "signs": "agree"}, "mean_of_all_copies_eV": {"rev-vdW-DF2": -1.32, "r²SCAN+rVV10": -1.49, "optB88-vdW": -1.24, "RPBE": -0.82}, "in_rev-vdW-DF2": {"copies_by_their_bonds": {"Si to 3 Cu": 3}, "bonds_to_the_slab_Å": {"Si–Cu": "2.37 to 2.40"}, "to_the_nearest_other_copy_Å": "2.44", "contacts_of_bonding_length_between_copies": {"Si–Si": 3}, "mean_bader_charge_e": 0.07, "work_function_eV": 5.38, "largest_move_of_a_slab_atom_Å": 0.14, "the_last_copy's_wavenumbers_cm-1": "54 67 179 223 254 537", "structure_Å": "Si -1.28 8.14 1.86; Cl -2.15 7.70 3.69; Si 1.17 8.17 1.88; Cl 2.08 7.65 3.67; Si 5.06 1.45 1.86; Cl 5.00 2.43 3.69"}}, {"copies": 4, "per_nm²": 4.4, "each_further_copy_eV": {"rev-vdW-DF2": -1.34, "r²SCAN+rVV10": -1.36, "optB88-vdW": -1.33, "RPBE": -0.79, "range": "0.57 eV, 47% of their mean size (0.03 eV without RPBE)", "signs": "agree"}, "mean_of_all_copies_eV": {"rev-vdW-DF2": -1.32, "r²SCAN+rVV10": -1.45, "optB88-vdW": -1.27, "RPBE": -0.81}, "in_rev-vdW-DF2": {"copies_by_their_bonds": {"Si to 3 Cu": 4}, "bonds_to_the_slab_Å": {"Si–Cu": "2.39 to 2.52"}, "to_the_nearest_other_copy_Å": "2.40", "contacts_of_bonding_length_between_copies": {"Si–Si": 4}, "mean_bader_charge_e": 0.04, "work_function_eV": 5.43, "largest_move_of_a_slab_atom_Å": 0.13, "the_last_copy's_wavenumbers_cm-1": "58 62 170 211 270 524", "structure_Å": "Si 0.13 9.04 1.97; Cl -0.03 7.69 3.55; Si 4.03 2.27 1.96; Cl 2.82 2.81 3.56; Si 6.18 3.51 1.97; Cl 6.35 4.84 3.55; Si 7.38 1.43 1.95; Cl 8.59 0.90 3.56"}}, {"copies": 5, "per_nm²": 5.5, "each_further_copy_eV": {"rev-vdW-DF2": -1.34, "r²SCAN+rVV10": -1.43, "optB88-vdW": -1.34, "RPBE": -0.63, "range": "0.80 eV, 68% of their mean size (0.09 eV without RPBE)", "signs": "agree"}, "mean_of_all_copies_eV": {"rev-vdW-DF2": -1.33, "r²SCAN+rVV10": -1.45, "optB88-vdW": -1.28, "RPBE": -0.78}, "in_rev-vdW-DF2": {"copies_by_their_bonds": {"Si to 3 Cu": 5}, "bonds_to_the_slab_Å": {"Si–Cu": "2.38 to 2.73"}, "to_the_nearest_other_copy_Å": "2.39 to 2.40", "contacts_of_bonding_length_between_copies": {"Si–Si": 5}, "mean_bader_charge_e": 0.04, "work_function_eV": 5.57, "largest_move_of_a_slab_atom_Å": 0.13, "the_last_copy's_wavenumbers_cm-1": "59 72 168 209 311 523", "structure_Å": "Si 3.63 3.68 2.03; Cl 2.99 2.39 3.54; Si -4.22 4.07 2.02; Cl -3.07 3.30 3.57; Si 2.40 5.79 2.02; Cl 1.02 5.85 3.59; Si -4.17 6.47 1.98; Cl -2.74 7.32 3.25; Si 3.92 7.62 2.03; Cl 3.90 9.02 3.57"}}, {"copies": 6, "per_nm²": 6.7, "each_further_copy_eV": {"rev-vdW-DF2": -1.09, "r²SCAN+rVV10": -1.15, "optB88-vdW": -1.07, "RPBE": -0.21, "range": "0.94 eV, 107% of their mean size (0.08 eV without RPBE)", "signs": "agree"}, "mean_of_all_copies_eV": {"rev-vdW-DF2": -1.29, "r²SCAN+rVV10": -1.4, "optB88-vdW": -1.25, "RPBE": -0.68}, "in_rev-vdW-DF2": {"copies_by_their_bonds": {"Si to 3 Cu": 6}, "bonds_to_the_slab_Å": {"Si–Cu": "2.42 to 2.71"}, "to_the_nearest_other_copy_Å": "2.37 to 2.39", "contacts_of_bonding_length_between_copies": {"Si–Si": 6}, "mean_bader_charge_e": 0.04, "work_function_eV": 5.7, "largest_move_of_a_slab_atom_Å": 0.12, "the_last_copy's_wavenumbers_cm-1": "51 100 158 212 325 507", "structure_Å": "Si -4.01 7.85 1.97; Cl -3.86 9.13 3.60; Si -0.36 6.23 2.04; Cl 0.54 4.95 3.42; Si 7.51 5.85 2.08; Cl 7.08 4.60 3.68; Si 3.93 6.93 1.97; Cl 3.78 5.66 3.60; Si 7.74 0.10 2.08; Cl 8.16 1.36 3.68; Si 5.40 -0.29 2.04; Cl 4.49 0.99 3.41"}}, {"copies": 7, "per_nm²": 7.8, "each_further_copy_eV": {"rev-vdW-DF2": -0.96, "r²SCAN+rVV10": -1.02, "optB88-vdW": -0.92, "RPBE": -0.06, "range": "0.96 eV, 130% of their mean size (0.10 eV without RPBE)", "signs": "agree"}, "mean_of_all_copies_eV": {"rev-vdW-DF2": -1.24, "r²SCAN+rVV10": -1.35, "optB88-vdW": -1.2, "RPBE": -0.59}, "in_rev-vdW-DF2": {"copies_by_their_bonds": {"Si to 3 Cu": 6, "Si to 4 Cu": 1}, "bonds_to_the_slab_Å": {"Si–Cu": "2.21 to 2.66"}, "to_the_nearest_other_copy_Å": "2.39 to 3.29", "contacts_of_bonding_length_between_copies": {"Si–Si": 6}, "mean_bader_charge_e": 0.07, "work_function_eV": 5.68, "largest_move_of_a_slab_atom_Å": 0.44, "the_last_copy_is_bonded": "Si to 3 Cu", "the_last_copy's_wavenumbers_cm-1": "63 108 158 238 274 504", "structure_Å": "Si 5.13 5.00 1.69; Cl 5.18 5.04 3.72; Si -1.12 2.08 1.99; Cl -1.95 3.23 3.52; Si 1.26 2.24 2.06; Cl 1.85 3.44 3.66; Si -0.22 9.96 2.05; Cl -0.05 10.59 4.04; Si 1.15 7.99 2.03; Cl 0.71 6.68 3.58; Si 3.47 8.55 2.13; Cl 4.10 8.13 4.07; Si -2.52 9.07 1.94; Cl -2.68 7.74 3.54"}}, {"copies": 8, "per_nm²": 8.9, "each_further_copy_eV": {"rev-vdW-DF2": -0.62, "r²SCAN+rVV10": -0.6, "optB88-vdW": -0.6, "RPBE": 0.42, "range": "1.04 eV, 186% of their mean size (0.02 eV without RPBE)", "signs": "differ, but only by RPBE's"}, "mean_of_all_copies_eV": {"rev-vdW-DF2": -1.16, "r²SCAN+rVV10": -1.25, "optB88-vdW": -1.12, "RPBE": -0.47}, "in_rev-vdW-DF2": {"copies_by_their_bonds": {"Si to 3 Cu": 7, "no bond to the slab": 1}, "bonds_to_the_slab_Å": {"Si–Cu": "2.31 to 2.85"}, "to_the_nearest_other_copy_Å": "2.38 to 2.43", "contacts_of_bonding_length_between_copies": {"Si–Si": 8}, "mean_bader_charge_e": 0.05, "work_function_eV": 5.76, "largest_move_of_a_slab_atom_Å": 0.21, "the_last_copy_is_bonded": "Si to 3 Cu", "the_last_copy's_wavenumbers_cm-1": "87 113 125 172 269 529", "structure_Å": "Si -4.25 6.79 2.07; Cl -3.50 7.90 3.67; Si -0.44 6.19 1.98; Cl 0.56 5.52 3.69; Si -2.58 5.05 2.04; Cl -2.48 4.03 3.85; Si 3.67 6.37 2.78; Cl 3.70 6.30 4.87; Si 7.55 -0.52 2.02; Cl 8.42 0.88 3.31; Si 0.05 8.57 2.08; Cl -0.40 9.06 4.05; Si 3.24 4.20 1.91; Cl 4.71 3.22 3.06; Si 1.35 2.70 1.88; Cl 1.15 2.23 3.88"}}, {"copies": 9, "per_nm²": 10.0, "each_further_copy_eV": {"rev-vdW-DF2": -0.58, "r²SCAN+rVV10": -0.76, "optB88-vdW": -0.34, "RPBE": 0.43, "range": "1.19 eV, 226% of their mean size (0.42 eV without RPBE)", "signs": "differ, but only by RPBE's"}, "mean_of_all_copies_eV": {"rev-vdW-DF2": -1.1, "r²SCAN+rVV10": -1.2, "optB88-vdW": -1.04, "RPBE": -0.37}, "in_rev-vdW-DF2": {"copies_by_their_bonds": {"Si to 3 Cu": 8, "no bond to the slab": 1}, "bonds_to_the_slab_Å": {"Si–Cu": "2.29 to 2.83"}, "to_the_nearest_other_copy_Å": "2.39 to 2.49", "contacts_of_bonding_length_between_copies": {"Si–Si": 12}, "mean_bader_charge_e": 0.06, "work_function_eV": 5.61, "largest_move_of_a_slab_atom_Å": 0.19, "the_last_copy_is_bonded": "Si to 3 Cu", "the_last_copy's_wavenumbers_cm-1": "111 135 151 202 297 479", "structure_Å": "Si -2.87 5.59 1.90; Cl -2.72 6.94 3.44; Si 6.12 3.66 2.64; Cl 5.84 3.84 4.70; Si 1.27 6.67 1.90; Cl 0.52 6.95 3.78; Si 7.58 1.62 2.08; Cl 7.38 0.82 3.99; Si -1.24 3.74 2.26; Cl -0.95 4.01 4.31; Si 3.69 6.54 1.97; Cl 4.28 6.94 3.91; Si 4.15 2.50 1.86; Cl 3.97 1.03 3.31; Si -0.14 1.57 1.93; Cl 0.68 1.04 3.73; Si 2.60 4.41 2.10; Cl 2.27 4.04 4.13"}}], "denser_layers": "With 10 copies PET-MAD's relaxations left no such layer: a copy broke up (29 starts); a copy rose out of contact with the slab (3 starts). DFT didn't try that count. So the last row is where the search ended, and a real layer may saturate before or after it.", "unevenness": "In rev-vdW-DF2 these counts lie above patches of a thinner and a denser layer: 2 (0.36 eV a cell). Either the copies gather into islands, or the cell or the search missed a lower arrangement.", "lower_structures": ["In rev-vdW-DF2, with 7 in the cell, a start in which a copy rose out of contact with the slab ended 0.29 eV a cell lower, so that layer is at best metastable.", "In rev-vdW-DF2, with 8 in the cell, a start in which a copy rose out of contact with the slab ended 0.47 eV a cell lower, so that layer is at best metastable."], "whether_the_methods_agree_on_further_copies": {"margin_eV": 0.05, "on_each_member's_sign": {"agree": 7, "disagree": 2}, "on_each_pair's_order": {"agree": 31, "disagree": 4, "too_close_to_tell": 1}}, "run_times": ["a search for a fragment's layers with the learned potential PET-MAD (86 atoms): 2,808 s on 16 vCPUs (AMD EPYC).", "anneals by molecular dynamics, and relaxations with a learned potential, and not DFT, 9 runs (66 to 82 atoms): 88 to 154 s each on one shared H100.", "relaxations with a learned potential, and not DFT, 9 runs (66 to 82 atoms): 1 to 2 s each on one shared H100.", "rev-vdW-DF2 relaxation of a slab in our DFT code, 36 runs (64 to 82 atoms): 30 to 281 s each on 16 vCPUs (AMD EPYC, Intel Xeon).", "rev-vdW-DF2 single point on a slab in our DFT code, with a search for lower electronic states, 11 runs (64 to 82 atoms): 61 to 835 s each on 16 vCPUs (AMD EPYC, Intel Xeon).", "r²SCAN+rVV10 single point on a slab in our DFT code, with a search for lower electronic states, 10 runs (64 to 82 atoms): 151 to 391 s each on 16 vCPUs (AMD EPYC, Intel Xeon).", "optB88-vdW single point on a slab in our DFT code, with a search for lower electronic states, 10 runs (64 to 82 atoms): 46 to 188 s each on 16 vCPUs (AMD EPYC, Intel Xeon).", "RPBE single point on a slab in our DFT code, with a search for lower electronic states, 10 runs (64 to 82 atoms): 39 to 141 s each on 16 vCPUs (AMD EPYC, Intel Xeon).", "rev-vdW-DF2 force constants of an adsorbate by finite differences in our DFT code, 9 runs (66 to 82 atoms): 118 to 402 s each on 16 vCPUs (AMD EPYC, Intel Xeon)."]}